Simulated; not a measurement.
{"formula": "Ba8RhP3I4", "space_group": "R-3m", "property": "orbital make-up of the electronic states", "method": {"name": "r²SCAN+rVV10, with Löwdin's projections of the states", "program": "our DFT code", "known_error": "In our tests on 61 crystals, our DFT code and VASP agreed within 0.05 eV on a centre and 1 point on a share nine times in ten, but another choice of orbitals often changes a share by 10 to 60% of itself, and typically moves a centre by 0.1 eV, or by 0.3 for an early metal's d and 0.7 for a metal's p."}, "notes": ["Our DFT code projects the states on free atoms' orbitals, made orthogonal by Löwdin's method, and our own script averages over energy, so counts and shares are approximate.", "A shell's centre is the mean energy of the middle 80% of its filled states, over all its element's atoms, and its marks are the means around their 10% and 90% points. Its count includes its share of the bonds, so a formally empty shell has one too.", "Energies are from the valence-band top, and states are counted down to −12 eV, or −17 for Ba 5p, P 3p and I 5p. A shell may have gaps between its marks, so its centre is a mean and needn't be a level. Weight in a distant band can pull a mark far out, and the centre too.", "The shares of the highest filled and the lowest empty state are means over any states that are degenerate with them. Those within 0.3 eV can differ, since a flatter band nearby can outweigh that state.", "The empty d shell of Ba is projected on for the shares, and not for the counts.", "The d shell of Ba is wide enough to take in part of the neighbours' states, so its weight in the filled states can be too high.", "These states are calculated without spin–orbit coupling, which would split Ba 5p and I 5p.", "The remaining notes are on the crystal's structure and ground state.", "In our tests on compounds of Rh, Ir, Pd, Pt or Au with oxygen or a halogen, the gap in r²SCAN+rVV10 was typically 30 to 50% narrower than HSE06's, which may itself be too wide."], "caution": "Some of these results are doubtful; see the notes after them.", "values": {"filled_shells": {"Ba 5p": {"electrons_per_atom": 6.0, "centre_eV": -12.76, "lower_mark_eV": -13.1, "upper_mark_eV": -12.5}, "Rh 4d": {"electrons_per_atom": 9.2, "centre_eV": -0.41, "lower_mark_eV": -0.6, "upper_mark_eV": -0.2}, "P 3p": {"electrons_per_atom": 5.0, "centre_eV": -0.38, "lower_mark_eV": -1.1, "upper_mark_eV": -0.1}, "I 5p": {"electrons_per_atom": 5.7, "centre_eV": -3.41, "lower_mark_eV": -3.9, "upper_mark_eV": -2.9}}, "shares_within_0.3_eV_of_the_valence_band_top_percent": {"P 3p": 42, "Rh 4d": 25, "Ba 5d": 22, "I 5p": 1, "the rest": 10}, "shares_within_0.3_eV_of_the_conduction_band_bottom_percent": {"Ba 5d": 79, "P 3p": 3, "Rh 4d": 3, "I 5p": 1, "the rest": 14}, "shares_of_the_highest_filled_state_percent": {"Ba 5d": 39, "P 3p": 11, "I 5p": 4, "Rh 4d": 3, "the rest": 43}, "shares_of_the_lowest_empty_state_percent": {"Ba 5d": 84, "Rh 4d": 10, "the rest": 6}}, "structure": {"cell": {"a": 9.351, "c": 24.793}, "sites": [["Ba", "6c", 0, 0, 0.2658], ["Ba", "18h", 0.1637, 0.8363, 0.0657], ["Rh", "3a", 0, 0, 0], ["P", "9e", 0.5, 0, 0], ["I", "3b", 0, 0, 0.5], ["I", "9d", 0.5, 0, 0.5]], "relaxed_in": "r²SCAN+rVV10", "starting_structure": "a calculated one from the Alexandria database"}, "ground_state": {"method": "r²SCAN+rVV10", "program": "our DFT code", "energy_above_hull_meV_per_atom": 0, "magnetic_order": "none"}, "notes_on_the_results": {"notes": ["The highest energy at which Ba 5p holds most of the states is −12.31 eV, and the next band begins 4.50 eV above that.", "The rest of the states lies in shells that aren't named, such as most elements' outer s, or in no orbital, as between the atoms. At the highest filled state it is so large that the named shells are a poor description. Most metals' empty p shells aren't projected on, so their neighbours' counts and shares take in part of that weight."]}, "run_times": {"this_property": ["Our DFT code, r²SCAN+rVV10 single point with density of states, 2 runs (16 atoms, 4×4×4 k-mesh, 8×8×8 k-mesh for the density of states): 27 to 60 s each on 16 vCPUs.", "Of these, the runs added for the analysis of the shells (methods run: r²SCAN+rVV10) used 16 vCPU-minutes.", "Of these, the runs added for the analysis of the band edges (methods run: r²SCAN+rVV10) used 7.2 vCPU-minutes.", "A calculation may also rest on runs that weren't added for it."]}}